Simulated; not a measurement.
{"material": "amorphous SiO₂/largely crystalline HfO₂ with an oxide layer of 75% Ti and 25% Ta", "family": "dipole layers between amorphous silica and largely crystalline hafnia", "design": {"dopant": "Ti", "codopant": "Ta", "share": 25}, "added_cations_1e14_per_cm2": {"Ta": 1.81, "Ti": 5.44}, "method": "Learned potentials made this structure. NEP89 quenched the two films, and PET-MAD relaxed them, and then, with every mass set to 25 u, melted the middle of the stack at 5000 K, held it at 3200 K for 4.5 ps, cooled it to 1400 K in 9 ps and then to 100 K, and relaxed it. r²SCAN at 500 eV (PAW, Γ point, dipole correction) then relaxed it for up to 12 steps, towards 0.12 eV/Å. Atoms tagged 0 stayed where the potentials put them, and those tagged 2 moved as one body. The undoped stacks' and crystalline oxides' values were calculated beforehand in the DFT code, with the same PAW files. A threshold shift is the vacuum step of a blank, which is the same stack with a layer of HfO₂, less this stack's.", "check_against_measurements": "This method missed its check: for six elements, differences between mean shifts were 0.32 V off, where 0.25 was allowed and predicting no change gives 0.44. That supports a large change's direction, and not its size. The other quantities are unchecked. Measured with Ti alone, in other stacks: about +0.25 V for 1 nm of its oxide (Maeng et al., Applied Physics Letters 96, 082905, 2010).", "limits": "There is no silicon channel, gate metal or fixed charge, and the layer was put at the interface by hand. The potentials have no explicit long-range electrostatics. PET-MAD's energies favour large dipoles more than r²SCAN's do, so it probably exaggerates differences between layers. The slab's free faces can set its gap. The melt's height is fixed by an assumed volume for each oxide, which the added thickness mostly repeats.", "note": "This is one small glass. Its step scatters from glass to glass by 0.6 to 1.2 V, depending on the layer, so only the mean of many is a prediction. A state's shares are as the DFT code divides it among the atoms, and another division would give other shares.", "zero_of_the_shifts": "The blank only adds HfO₂ to HfO₂, which should shift nothing, yet its vacuum step lies 0.26 ± 0.05 V from that of the stack with no layer, for an unknown cause. So the zero of these shifts is unsure by about that much, and those from the blank were mostly more negative than the measured ones.", "threshold_shift_of_all_cells_V": {"mean": -0.002, "standard_error": 0.066, "cells": 128, "mean_from_the_stack_with_no_layer": 0.263}, "r2SCAN": {"vacuum_step_hafnia_less_silica_eV": -0.081, "slab_gap_eV": 2.894, "highest_filled_state_shares": {"O": 0.95, "Si": 0.0, "Hf": 0.05, "Ti": 0.0, "Ta": 0.0}, "lowest_empty_state_shares": {"O": 0.22, "Si": 0.01, "Hf": 0.01, "Ti": 0.76, "Ta": 0.01}, "threshold_shift_V": -1.01, "largest_force_left_eV_per_angstrom": 0.108, "dopants": {"Ta": {"effective_coordination_number": 5.05, "oxygen_bond_angstrom": 1.947, "share_of_its_oxygens_on_Si": 0.09, "share_of_its_oxygens_on_Hf": 0.55}, "Ti": {"effective_coordination_number": 4.2, "oxygen_bond_angstrom": 1.858, "share_of_its_oxygens_on_Si": 0.19, "share_of_its_oxygens_on_Hf": 0.52}}, "Si_O_Si_bridges": 44, "oxygens_on_one_Si": 7, "O_O_bonds": 0}, "structure_from_the_learned_potentials": {"cell_angstrom": [10.5, 10.5, 29.0], "elements": "O O O Si O O Si Si O O O O O O Si O O Si Si O O O Si O O Si Si Si Si O O O Si Si O O O O O O O O O Si O Si O O O O O O Si Si Si O Si O Si O Si O O Si O Si Si O O O O O O O Hf Hf O O O Hf O O O Hf O Hf Hf O O O O Hf O Hf O O Hf O Hf O Hf O O Hf O Hf O O O O O O Hf O O O O Hf Hf Hf O O O O O Hf O Hf O O O Hf Hf Hf O O Hf O Hf O O O O O O Ti O O O O O Ti O Ti O O O Ta O O O Ti O Ti Ta O Ti O O", "tags": "0101010001001100011110011111000000101000011100110011001110000000111100112121111221111222211111112111122221221222211122112221111212112112212211211111111111111111111111111", "positions_angstrom": [[1.491, 1.993, 8.698], [2.063, 4.386, 10.029], [9.067, 2.102, 5.192], [3.127, 9.237, 11.596], [9.126, 8.83, 7.349], [3.411, 5.74, 11.833], [10.117, 4.784, 8.073], [3.852, 3.66, 6.361], [1.049, 8.034, 7.416], [3.964, 8.755, 10.275], [8.272, 7.332, 5.349], [5.706, 0.946, 7.919], [6.902, 2.228, 9.596], [0.306, 10.191, 8.794], [5.2, 6.271, 6.975], [8.322, 10.027, 5.154], [3.523, 3.583, 7.921], [0.215, 1.205, 9.074], [1.362, 3.01, 13.008], [8.152, 3.317, 11.493], [3.855, 8.442, 12.798], [2.605, 4.09, 5.448], [10.39, 8.672, 8.352], [0.375, 3.055, 11.673], [9.818, 6.745, 14.953], [6.591, 2.932, 11.047], [7.976, 9.708, 11.34], [9.583, 3.289, 10.761], [1.323, 4.971, 5.823], [8.034, 4.657, 5.545], [4.728, 7.453, 5.969], [4.507, 6.543, 8.423], [7.152, 0.854, 8.67], [3.943, 8.838, 6.265], [2.363, 6.923, 9.599], [4.949, 4.838, 6.271], [9.856, 4.486, 9.654], [9.481, 3.463, 7.369], [6.614, 1.457, 5.473], [8.233, 0.871, 7.451], [0.058, 4.29, 5.083], [7.764, 10.24, 9.737], [7.091, 0.07, 15.904], [3.618, 7.777, 9.037], [1.112, 4.947, 7.451], [1.286, 8.006, 5.804], [9.56, 1.861, 9.868], [3.636, 2.238, 10.1], [4.82, 10.1, 5.838], [6.773, 6.34, 7.236], [5.809, 4.352, 11.32], [10.266, 7.749, 9.605], [9.26, 3.594, 5.752], [5.319, 1.043, 6.328], [2.68, 3.145, 9.206], [1.501, 8.99, 11.394], [3.888, 1.84, 11.656], [9.29, 6.03, 7.434], [9.034, 8.709, 5.725], [0.013, 8.662, 5.075], [8.076, 6.075, 6.352], [2.578, 8.879, 5.415], [1.52, 6.485, 5.326], [8.101, 0.973, 5.828], [2.962, 2.899, 12.514], [2.169, 5.845, 10.809], [0.228, 7.974, 11.16], [0.795, 6.462, 11.536], [3.565, 8.89, 7.844], [4.25, 2.17, 5.932], [3.354, 0.329, 11.844], [5.521, 1.926, 11.85], [6.94, 5.359, 23.218], [7.979, 3.837, 20.15], [4.228, 5.596, 23.318], [4.585, 9.026, 19.686], [8.272, 0.381, 12.416], [0.193, 2.946, 16.24], [0.64, 5.465, 16.804], [4.345, 1.693, 23.358], [8.252, 0.244, 23.36], [4.758, 1.219, 17.644], [3.244, 4.958, 17.697], [9.531, 8.916, 19.091], [8.185, 4.953, 14.111], [7.01, 7.286, 22.532], [1.446, 3.552, 21.749], [5.306, 7.309, 23.751], [0.026, 3.476, 23.337], [7.717, 8.876, 18.339], [5.247, 9.077, 17.708], [6.825, 4.051, 18.144], [9.858, 0.059, 15.213], [0.965, 1.168, 15.669], [8.313, 1.342, 21.047], [2.872, 7.534, 16.66], [9.602, 9.066, 23.153], [2.625, 6.687, 20.456], [3.868, 5.4, 19.609], [8.251, 4.074, 16.436], [9.216, 2.087, 19.417], [8.069, 8.044, 23.925], [8.355, 6.169, 21.387], [9.218, 5.096, 22.912], [5.735, 1.942, 21.925], [1.578, 3.734, 17.744], [2.759, 2.102, 22.276], [4.938, 5.383, 21.503], [9.998, 0.318, 19.103], [2.374, 5.008, 22.755], [3.023, 10.485, 23.517], [8.527, 8.999, 21.443], [6.43, 3.864, 21.77], [3.894, 5.963, 14.687], [3.372, 9.566, 21.277], [2.296, 3.932, 19.881], [10.301, 6.756, 23.398], [4.218, 8.922, 22.987], [6.41, 7.368, 17.688], [6.47, 0.274, 17.818], [4.675, 3.643, 23.832], [5.536, 0.003, 23.478], [8.063, 3.283, 22.816], [2.878, 3.353, 15.904], [10.33, 7.218, 19.823], [9.333, 5.507, 19.692], [7.609, 1.996, 18.227], [9.43, 1.788, 22.695], [5.468, 3.98, 19.608], [0.25, 0.338, 23.305], [5.572, 5.54, 17.203], [9.992, 4.632, 15.305], [6.872, 0.103, 21.852], [0.89, 7.445, 16.235], [10.27, 3.793, 18.882], [2.921, 7.336, 23.213], [1.732, 0.206, 21.784], [2.518, 10.432, 15.928], [1.338, 6.813, 22.006], [5.843, 8.757, 21.584], [0.388, 1.826, 21.146], [0.091, 5.069, 21.362], [0.88, 8.782, 22.121], [6.019, 10.499, 19.86], [5.13, 7.099, 19.34], [7.148, 3.593, 15.013], [5.132, 8.664, 14.891], [6.532, 9.069, 11.658], [1.134, 1.636, 13.79], [7.287, 7.026, 15.907], [7.691, 8.77, 13.95], [3.416, 7.834, 14.991], [10.454, 8.658, 17.389], [5.754, 8.412, 13.226], [5.806, 3.285, 16.386], [6.212, 6.628, 13.13], [7.873, 2.09, 14.378], [4.283, 4.543, 15.974], [1.793, 1.696, 17.745], [0.862, 4.276, 13.861], [7.774, 5.95, 18.508], [4.99, 5.255, 12.74], [9.305, 8.668, 11.622], [3.143, 0.445, 17.56], [8.202, 0.165, 14.427], [1.696, 8.04, 14.496], [8.063, 6.898, 14.406], [2.89, 9.804, 18.904], [5.418, 4.103, 14.123]]}, "structure_after_r2SCAN": {"cell_angstrom": [10.5, 10.5, 29.0], "elements": "O O O Si O O Si Si O O O O O O Si O O Si Si O O O Si O O Si Si Si Si O O O Si Si O O O O O O O O O Si O Si O O O O O O Si Si Si O Si O Si O Si O O Si O Si Si O O O O O O O Hf Hf O O O Hf O O O Hf O Hf Hf O O O O Hf O Hf O O Hf O Hf O Hf O O Hf O Hf O O O O O O Hf O O O O Hf Hf Hf O O O O O Hf O Hf O O O Hf Hf Hf O O Hf O Hf O O O O O O Ti O O O O O Ti O Ti O O O Ta O O O Ti O Ti Ta O Ti O O", "tags": "0101010001001100011110011111000000101000011100110011001110000000111100112121111221111222211111112111122221221222211122112221111212112112212211211111111111111111111111111", "positions_angstrom": [[1.491, 1.993, 8.698], [2.053, 4.355, 10.01], [9.067, 2.102, 5.192], [3.112, 9.192, 11.598], [9.126, 8.83, 7.349], [3.4, 5.711, 11.789], [10.117, 4.784, 8.073], [3.852, 3.66, 6.361], [1.049, 8.034, 7.416], [3.939, 8.734, 10.265], [8.272, 7.332, 5.349], [5.706, 0.946, 7.919], [6.914, 2.226, 9.569], [0.319, 10.175, 8.815], [5.2, 6.271, 6.975], [8.322, 10.027, 5.154], [3.523, 3.583, 7.921], [0.23, 1.192, 9.085], [1.375, 2.882, 12.934], [8.152, 3.283, 11.471], [3.832, 8.374, 12.776], [2.605, 4.09, 5.448], [10.39, 8.672, 8.352], [0.395, 2.934, 11.586], [9.78, 6.522, 14.907], [6.587, 2.9, 11.028], [7.929, 9.611, 11.281], [9.577, 3.25, 10.73], [1.323, 4.971, 5.823], [8.034, 4.657, 5.545], [4.728, 7.453, 5.969], [4.507, 6.543, 8.423], [7.152, 0.854, 8.67], [3.943, 8.838, 6.265], [2.35, 6.892, 9.569], [4.949, 4.838, 6.271], [9.853, 4.476, 9.65], [9.481, 3.463, 7.369], [6.614, 1.457, 5.473], [8.233, 0.871, 7.451], [0.058, 4.29, 5.083], [7.73, 10.199, 9.695], [7.129, -0.158, 15.809], [3.603, 7.764, 9.033], [1.112, 4.947, 7.451], [1.286, 8.006, 5.804], [9.528, 1.85, 9.797], [3.651, 2.186, 10.067], [4.82, 10.1, 5.838], [6.773, 6.34, 7.236], [5.766, 4.287, 11.251], [10.276, 7.709, 9.571], [9.26, 3.594, 5.752], [5.319, 1.043, 6.328], [2.692, 3.118, 9.206], [1.484, 8.948, 11.384], [3.912, 1.78, 11.622], [9.29, 6.03, 7.434], [9.034, 8.709, 5.725], [0.013, 8.662, 5.075], [8.076, 6.075, 6.352], [2.578, 8.879, 5.415], [1.52, 6.485, 5.326], [8.101, 0.973, 5.828], [2.982, 2.847, 12.465], [2.156, 5.814, 10.784], [0.216, 7.927, 11.137], [0.774, 6.412, 11.498], [3.565, 8.89, 7.844], [4.25, 2.17, 5.932], [3.355, 0.282, 11.825], [5.545, 1.852, 11.812], [6.959, 5.064, 23.088], [8.006, 3.545, 20.014], [4.247, 5.301, 23.188], [4.589, 8.736, 19.573], [8.224, 0.277, 12.351], [0.201, 2.696, 16.102], [0.632, 5.208, 16.724], [4.364, 1.398, 23.228], [8.271, -0.051, 23.23], [4.789, 0.941, 17.473], [3.232, 4.709, 17.56], [9.541, 8.637, 19.003], [8.182, 4.749, 14.015], [7.029, 6.991, 22.402], [1.465, 3.257, 21.619], [5.326, 7.014, 23.621], [0.045, 3.181, 23.207], [7.739, 8.598, 18.235], [5.276, 8.784, 17.606], [6.835, 3.758, 18.046], [9.908, -0.164, 15.094], [1.024, 0.942, 15.516], [8.324, 1.052, 20.916], [2.854, 7.31, 16.556], [9.622, 8.771, 23.023], [2.649, 6.388, 20.319], [3.897, 5.108, 19.487], [8.238, 3.842, 16.339], [9.239, 1.794, 19.297], [8.088, 7.749, 23.795], [8.374, 5.874, 21.257], [9.237, 4.801, 22.782], [5.754, 1.648, 21.795], [1.594, 3.462, 17.629], [2.778, 1.808, 22.146], [4.958, 5.088, 21.373], [10.037, 0.026, 19.017], [2.393, 4.714, 22.625], [3.042, 10.19, 23.387], [8.546, 8.705, 21.313], [6.449, 3.57, 21.64], [3.929, 5.774, 14.586], [3.373, 9.262, 21.146], [2.325, 3.638, 19.737], [10.32, 6.461, 23.268], [4.237, 8.628, 22.857], [6.442, 7.077, 17.616], [6.48, -0.007, 17.727], [4.694, 3.348, 23.702], [5.555, -0.291, 23.348], [8.082, 2.988, 22.686], [2.895, 3.114, 15.744], [10.351, 6.921, 19.679], [9.362, 5.212, 19.57], [7.63, 1.71, 18.102], [9.449, 1.493, 22.565], [5.481, 3.66, 19.497], [0.27, 0.043, 23.175], [5.567, 5.258, 17.139], [9.967, 4.393, 15.244], [6.891, -0.192, 21.722], [0.875, 7.181, 16.153], [10.297, 3.493, 18.754], [2.94, 7.041, 23.083], [1.751, -0.088, 21.654], [2.552, 10.159, 15.743], [1.357, 6.518, 21.876], [5.862, 8.462, 21.454], [0.401, 1.546, 21.016], [0.111, 4.772, 21.227], [0.899, 8.487, 21.991], [6.007, 10.224, 19.742], [5.153, 6.809, 19.24], [7.138, 3.379, 14.909], [5.127, 8.479, 14.832], [6.492, 8.96, 11.577], [1.164, 1.468, 13.646], [7.201, 6.765, 15.769], [7.695, 8.573, 13.852], [3.383, 7.653, 14.896], [10.451, 8.411, 17.284], [5.769, 8.277, 13.187], [5.797, 3.031, 16.257], [6.188, 6.482, 13.026], [7.933, 1.899, 14.319], [4.292, 4.306, 15.867], [1.826, 1.423, 17.557], [0.847, 4.128, 13.787], [7.796, 5.66, 18.39], [4.941, 5.147, 12.721], [9.275, 8.594, 11.557], [3.179, 0.159, 17.395], [8.238, -0.034, 14.352], [1.658, 7.768, 14.39], [8.053, 6.675, 14.307], [2.914, 9.555, 18.761], [5.424, 3.916, 14.013]]}, "run_times": ["melt and quench of 2 cells with the learned potential PET-MAD, 64 runs (169 atoms): 2,321 to 8,262 s each on 4 vCPUs (AMD EPYC, Intel Xeon).", "r²SCAN relaxation, 128 runs (169 atoms): 108 to 1,834 s each on 16 vCPUs (AMD EPYC, Intel Xeon).", "HSE06 single point, 4 runs (169 atoms): 456 to 996 s each on 16 vCPUs (AMD EPYC, Intel Xeon)."]}